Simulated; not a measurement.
{"formula": "LaTiTaO6", "space_group": "Pna2_1", "property": "infrared spectrum", "method": {"name": "r²SCAN, from the harmonic vibrations at Γ and the Born charges", "program": "dft", "known_error": "In our tests of r²SCAN on 200 measured infrared and Raman lines of 41 crystals, half of the frequencies were within 1.6% and nine in ten within 7%, soft ones worst, but no intensity was compared with a measurement."}, "notes": ["By symmetry, the optical modes are 27A2, seen in Raman spectra alone; and 26A1 + 26B1 + 26B2, seen in both Raman and infrared spectra.", "Only a few kinds of bond are examined in naming a mode's motion, so it may also stretch others.", "The lines are at their harmonic, transverse frequencies. Stability away from Γ wasn't calculated. Intensities are areas, averaged over directions and for a mole of the formula as it's written. A relative one has the largest as 100, and is null where symmetry forbids the line. Brackets give the direction of the field that is absorbed. Only the main shares of the kinetic energy are given.", "The values leave out spin–orbit coupling.", "The remaining notes are on the crystal's structure and ground state.", "In a wide-gap oxide of Ti, V, Nb, Ta, Mo or W, the gap in r²SCAN is typically 0 to 15% below the measured edge of absorption, by our tests."], "caution": "Some of these results are doubtful; see the notes after them.", "structure": {"cell": {"a": 10.974, "b": 5.46, "c": 7.556}, "sites": [["La", "4a", 0.0412, 0.0425, 0], ["Ti", "4a", 0.1424, 0.535, 0.256], ["Ta", "4a", 0.1456, 0.5374, 0.7448], ["O", "4a", 0.025, 0.2751, 0.2842], ["O", "4a", 0.0279, 0.2705, 0.7136], ["O", "4a", 0.1248, 0.6475, 0.4974], ["O", "4a", 0.1439, 0.4601, 0.0003], ["O", "4a", 0.2087, 0.8663, 0.1955], ["O", "4a", 0.2133, 0.8694, 0.8024]], "relaxed_in": "r²SCAN", "starting_structure": "a calculated one from the Materials Project"}, "values": {"infrared_active_lines": 78, "strongest_line_cm-1": 178, "its_intensity_km_per_mol": 2132, "total_intensity_km_per_mol": 15309, "highest_polar_longitudinal_frequency_cm-1": 853, "lines": [{"frequency_cm-1": 46, "symmetry": "A2", "relative_intensity": null, "raman_active": true, "kinetic_energy": "Ta 65%, Ti 23%"}, {"frequency_cm-1": 47, "symmetry": "B1 (∥ a)", "relative_intensity": 0, "raman_active": true, "kinetic_energy": "Ta 70%, Ti 29%"}, {"frequency_cm-1": 59, "symmetry": "B2 (∥ b)", "relative_intensity": 0, "raman_active": true, "kinetic_energy": "Ta 71%, Ti 28%"}, {"frequency_cm-1": 80, "symmetry": "A1 (∥ c)", "relative_intensity": 4, "raman_active": true, "kinetic_energy": "La 53%, Ta 39%"}, {"frequency_cm-1": 87, "symmetry": "A2", "relative_intensity": null, "raman_active": true, "kinetic_energy": "La 90%"}, {"frequency_cm-1": 87, "symmetry": "B1 (∥ a)", "relative_intensity": 5, "raman_active": true, "kinetic_energy": "Ta 47%, La 40%"}, {"frequency_cm-1": 93, "symmetry": "A1 (∥ c)", "relative_intensity": 84, "raman_active": true, "kinetic_energy": "Ta 40%, La 24%, O 20%"}, {"frequency_cm-1": 96, "symmetry": "A1 (∥ c)", "relative_intensity": 0, "raman_active": true, "kinetic_energy": "Ta 48%, La 26%, Ti 18%"}, {"frequency_cm-1": 104, "symmetry": "B2 (∥ b)", "relative_intensity": 0, "raman_active": true, "kinetic_energy": "La 92%"}, {"frequency_cm-1": 114, "symmetry": "A1 (∥ c)", "relative_intensity": 13, "raman_active": true, "kinetic_energy": "Ta 49%, La 21%, O 15%"}, {"frequency_cm-1": 115, "symmetry": "A2", "relative_intensity": null, "raman_active": true, "kinetic_energy": "La 79%"}, {"frequency_cm-1": 129, "symmetry": "A2", "relative_intensity": null, "raman_active": true, "kinetic_energy": "La 71%, Ta 24%"}, {"frequency_cm-1": 130, "symmetry": "B1 (∥ a)", "relative_intensity": 1, "raman_active": true, "kinetic_energy": "La 48%, Ta 33%"}, {"frequency_cm-1": 131, "symmetry": "B2 (∥ b)", "relative_intensity": 0, "raman_active": true, "kinetic_energy": "La 46%, Ta 44%"}, {"frequency_cm-1": 135, "symmetry": "A1 (∥ c)", "relative_intensity": 0, "raman_active": true, "kinetic_energy": "La 92%"}, {"frequency_cm-1": 138, "symmetry": "B1 (∥ a)", "relative_intensity": 3, "raman_active": true, "kinetic_energy": "La 52%, Ta 22%, Ti 17%"}, {"frequency_cm-1": 142, "symmetry": "A2", "relative_intensity": null, "raman_active": true, "kinetic_energy": "Ta 51%, La 28%, O 15%"}, {"frequency_cm-1": 164, "symmetry": "B2 (∥ b)", "relative_intensity": 19, "raman_active": true, "kinetic_energy": "La 55%, O 22%, Ta 22%"}, {"frequency_cm-1": 167, "symmetry": "A2", "relative_intensity": null, "raman_active": true, "kinetic_energy": "Ta 85%"}, {"frequency_cm-1": 178, "symmetry": "A1 (∥ c)", "relative_intensity": 100, "raman_active": true, "kinetic_energy": "O 50%, La 41%"}, {"frequency_cm-1": 179, "symmetry": "B2 (∥ b)", "relative_intensity": 1, "raman_active": true, "kinetic_energy": "La 32%, Ta 30%, O 29%"}, {"frequency_cm-1": 181, "symmetry": "B1 (∥ a)", "relative_intensity": 31, "raman_active": true, "kinetic_energy": "La 51%, O 37%"}, {"frequency_cm-1": 186, "symmetry": "B1 (∥ a)", "relative_intensity": 40, "raman_active": true, "kinetic_energy": "La 48%, O 38%"}, {"frequency_cm-1": 189, "symmetry": "A1 (∥ c)", "relative_intensity": 1, "raman_active": true, "kinetic_energy": "O 85%"}, {"frequency_cm-1": 195, "symmetry": "B2 (∥ b)", "relative_intensity": 12, "raman_active": true, "kinetic_energy": "O 63%, Ti 15%"}, {"frequency_cm-1": 218, "symmetry": "B1 (∥ a)", "relative_intensity": 3, "raman_active": true, "kinetic_energy": "O 80%"}, {"frequency_cm-1": 219, "symmetry": "A1 (∥ c)", "relative_intensity": 0, "raman_active": true, "kinetic_energy": "O 74%, Ti 21%"}, {"frequency_cm-1": 221, "symmetry": "A2", "relative_intensity": null, "raman_active": true, "kinetic_energy": "O 78%"}, {"frequency_cm-1": 225, "symmetry": "B1 (∥ a)", "relative_intensity": 0, "raman_active": true, "kinetic_energy": "O 78%"}, {"frequency_cm-1": 228, "symmetry": "A2", "relative_intensity": null, "raman_active": true, "kinetic_energy": "O 74%, Ti 17%"}, {"frequency_cm-1": 229, "symmetry": "B2 (∥ b)", "relative_intensity": 0, "raman_active": true, "kinetic_energy": "O 81%"}, {"frequency_cm-1": 234, "symmetry": "B2 (∥ b)", "relative_intensity": 5, "raman_active": true, "kinetic_energy": "O 73%, Ti 15%"}, {"frequency_cm-1": 242, "symmetry": "B1 (∥ a)", "relative_intensity": 22, "raman_active": true, "kinetic_energy": "O 81%"}, {"frequency_cm-1": 244, "symmetry": "A1 (∥ c)", "relative_intensity": 0, "raman_active": true, "kinetic_energy": "O 70%, Ti 23%"}, {"frequency_cm-1": 248, "symmetry": "A1 (∥ c)", "relative_intensity": 1, "raman_active": true, "kinetic_energy": "O 82%"}, {"frequency_cm-1": 251, "symmetry": "A2", "relative_intensity": null, "raman_active": true, "kinetic_energy": "O 74%, Ti 24%"}, {"frequency_cm-1": 263, "symmetry": "B2 (∥ b)", "relative_intensity": 0, "raman_active": true, "kinetic_energy": "O 58%, Ti 30%"}, {"frequency_cm-1": 269, "symmetry": "A2", "relative_intensity": null, "raman_active": true, "kinetic_energy": "O 68%, Ti 28%"}, {"frequency_cm-1": 272, "symmetry": "B1 (∥ a)", "relative_intensity": 4, "raman_active": true, "kinetic_energy": "O 48%, Ti 38%"}, {"frequency_cm-1": 273, "symmetry": "A2", "relative_intensity": null, "raman_active": true, "kinetic_energy": "O 76%, Ti 22%"}, {"frequency_cm-1": 278, "symmetry": "B2 (∥ b)", "relative_intensity": 9, "raman_active": true, "kinetic_energy": "O 48%, Ti 24%, Ta 21%"}, {"frequency_cm-1": 289, "symmetry": "B1 (∥ a)", "relative_intensity": 5, "raman_active": true, "kinetic_energy": "O 67%, Ti 25%"}, {"frequency_cm-1": 299, "symmetry": "A1 (∥ c)", "relative_intensity": 0, "raman_active": true, "kinetic_energy": "O 84%"}, {"frequency_cm-1": 299, "symmetry": "A2", "relative_intensity": null, "raman_active": true, "kinetic_energy": "O 79%"}, {"frequency_cm-1": 300, "symmetry": "A2", "relative_intensity": null, "raman_active": true, "kinetic_energy": "O 84%"}, {"frequency_cm-1": 309, "symmetry": "B1 (∥ a)", "relative_intensity": 9, "raman_active": true, "kinetic_energy": "O 98%"}, {"frequency_cm-1": 319, "symmetry": "A2", "relative_intensity": null, "raman_active": true, "kinetic_energy": "O 81%"}, {"frequency_cm-1": 319, "symmetry": "A1 (∥ c)", "relative_intensity": 3, "raman_active": true, "kinetic_energy": "O 98%"}, {"frequency_cm-1": 321, "symmetry": "B2 (∥ b)", "relative_intensity": 0, "raman_active": true, "kinetic_energy": "O 77%, Ti 16%"}, {"frequency_cm-1": 331, "symmetry": "A1 (∥ c)", "relative_intensity": 41, "raman_active": true, "kinetic_energy": "O 68%, Ti 24%"}, {"frequency_cm-1": 338, "symmetry": "B2 (∥ b)", "relative_intensity": 10, "raman_active": true, "kinetic_energy": "O 71%, Ti 24%"}, {"frequency_cm-1": 341, "symmetry": "B2 (∥ b)", "relative_intensity": 15, "raman_active": true, "kinetic_energy": "O 89%", "motion": "stretches Ti–O"}, {"frequency_cm-1": 345, "symmetry": "A2", "relative_intensity": null, "raman_active": true, "kinetic_energy": "O 85%"}, {"frequency_cm-1": 345, "symmetry": "B1 (∥ a)", "relative_intensity": 0, "raman_active": true, "kinetic_energy": "O 74%, Ti 18%"}, {"frequency_cm-1": 346, "symmetry": "A1 (∥ c)", "relative_intensity": 0, "raman_active": true, "kinetic_energy": "O 60%, Ti 28%"}, {"frequency_cm-1": 357, "symmetry": "A1 (∥ c)", "relative_intensity": 0, "raman_active": true, "kinetic_energy": "O 53%, Ti 31%"}, {"frequency_cm-1": 357, "symmetry": "B2 (∥ b)", "relative_intensity": 0, "raman_active": true, "kinetic_energy": "O 98%"}, {"frequency_cm-1": 357, "symmetry": "A2", "relative_intensity": null, "raman_active": true, "kinetic_energy": "O 89%"}, {"frequency_cm-1": 364, "symmetry": "B1 (∥ a)", "relative_intensity": 0, "raman_active": true, "kinetic_energy": "O 89%"}, {"frequency_cm-1": 370, "symmetry": "B2 (∥ b)", "relative_intensity": 1, "raman_active": true, "kinetic_energy": "O 72%, Ti 22%"}, {"frequency_cm-1": 370, "symmetry": "A2", "relative_intensity": null, "raman_active": true, "kinetic_energy": "O 60%, Ti 30%"}, {"frequency_cm-1": 372, "symmetry": "B1 (∥ a)", "relative_intensity": 1, "raman_active": true, "kinetic_energy": "O 91%"}, {"frequency_cm-1": 385, "symmetry": "B2 (∥ b)", "relative_intensity": 53, "raman_active": true, "kinetic_energy": "O 65%, Ti 23%"}, {"frequency_cm-1": 387, "symmetry": "A1 (∥ c)", "relative_intensity": 0, "raman_active": true, "kinetic_energy": "O 78%, Ti 16%"}, {"frequency_cm-1": 389, "symmetry": "A1 (∥ c)", "relative_intensity": 0, "raman_active": true, "kinetic_energy": "O 88%"}, {"frequency_cm-1": 395, "symmetry": "B2 (∥ b)", "relative_intensity": 2, "raman_active": true, "kinetic_energy": "O 83%"}, {"frequency_cm-1": 406, "symmetry": "B1 (∥ a)", "relative_intensity": 11, "raman_active": true, "kinetic_energy": "O 75%, Ti 22%"}, {"frequency_cm-1": 407, "symmetry": "A2", "relative_intensity": null, "raman_active": true, "kinetic_energy": "O 78%, Ti 21%"}, {"frequency_cm-1": 412, "symmetry": "B1 (∥ a)", "relative_intensity": 15, "raman_active": true, "kinetic_energy": "O 76%, Ti 17%", "motion": "stretches Ti–O"}, {"frequency_cm-1": 427, "symmetry": "B1 (∥ a)", "relative_intensity": 6, "raman_active": true, "kinetic_energy": "O 95%", "motion": "stretches Ta–O"}, {"frequency_cm-1": 428, "symmetry": "B2 (∥ b)", "relative_intensity": 4, "raman_active": true, "kinetic_energy": "O 98%"}, {"frequency_cm-1": 435, "symmetry": "A1 (∥ c)", "relative_intensity": 2, "raman_active": true, "kinetic_energy": "O 81%, Ti 17%"}, {"frequency_cm-1": 443, "symmetry": "A1 (∥ c)", "relative_intensity": 7, "raman_active": true, "kinetic_energy": "O 95%"}, {"frequency_cm-1": 444, "symmetry": "A2", "relative_intensity": null, "raman_active": true, "kinetic_energy": "O 97%"}, {"frequency_cm-1": 445, "symmetry": "A2", "relative_intensity": null, "raman_active": true, "kinetic_energy": "O 82%"}, {"frequency_cm-1": 453, "symmetry": "B1 (∥ a)", "relative_intensity": 28, "raman_active": true, "kinetic_energy": "O 92%"}, {"frequency_cm-1": 455, "symmetry": "B2 (∥ b)", "relative_intensity": 8, "raman_active": true, "kinetic_energy": "O 83%, Ti 16%"}, {"frequency_cm-1": 461, "symmetry": "A1 (∥ c)", "relative_intensity": 1, "raman_active": true, "kinetic_energy": "O 94%"}, {"frequency_cm-1": 472, "symmetry": "B1 (∥ a)", "relative_intensity": 14, "raman_active": true, "kinetic_energy": "O 88%"}, {"frequency_cm-1": 479, "symmetry": "A2", "relative_intensity": null, "raman_active": true, "kinetic_energy": "O 87%"}, {"frequency_cm-1": 479, "symmetry": "B1 (∥ a)", "relative_intensity": 1, "raman_active": true, "kinetic_energy": "O 79%, Ti 17%", "motion": "stretches Ta–O"}, {"frequency_cm-1": 480, "symmetry": "A1 (∥ c)", "relative_intensity": 2, "raman_active": true, "kinetic_energy": "O 86%"}, {"frequency_cm-1": 495, "symmetry": "B2 (∥ b)", "relative_intensity": 0, "raman_active": true, "kinetic_energy": "O 99%", "motion": "stretches Ta–O and Ti–O"}, {"frequency_cm-1": 503, "symmetry": "A2", "relative_intensity": null, "raman_active": true, "kinetic_energy": "O 89%", "motion": "stretches Ta–O"}, {"frequency_cm-1": 519, "symmetry": "A2", "relative_intensity": null, "raman_active": true, "kinetic_energy": "O 96%", "motion": "stretches Ta–O"}, {"frequency_cm-1": 525, "symmetry": "B2 (∥ b)", "relative_intensity": 2, "raman_active": true, "kinetic_energy": "O 86%"}, {"frequency_cm-1": 531, "symmetry": "A1 (∥ c)", "relative_intensity": 34, "raman_active": true, "kinetic_energy": "O 98%", "motion": "stretches Ta–O"}, {"frequency_cm-1": 553, "symmetry": "B1 (∥ a)", "relative_intensity": 3, "raman_active": true, "kinetic_energy": "O 81%"}, {"frequency_cm-1": 553, "symmetry": "B2 (∥ b)", "relative_intensity": 7, "raman_active": true, "kinetic_energy": "O 97%", "motion": "stretches Ta–O and Ti–O"}, {"frequency_cm-1": 572, "symmetry": "A1 (∥ c)", "relative_intensity": 2, "raman_active": true, "kinetic_energy": "O 94%", "motion": "stretches Ta–O and Ti–O"}, {"frequency_cm-1": 578, "symmetry": "B1 (∥ a)", "relative_intensity": 7, "raman_active": true, "kinetic_energy": "O 97%", "motion": "stretches Ta–O"}, {"frequency_cm-1": 584, "symmetry": "B2 (∥ b)", "relative_intensity": 15, "raman_active": true, "kinetic_energy": "O 91%", "motion": "stretches Ti–O and Ta–O"}, {"frequency_cm-1": 602, "symmetry": "A2", "relative_intensity": null, "raman_active": true, "kinetic_energy": "O 93%", "motion": "stretches Ti–O and Ta–O"}, {"frequency_cm-1": 608, "symmetry": "B1 (∥ a)", "relative_intensity": 0, "raman_active": true, "kinetic_energy": "O 94%", "motion": "stretches Ta–O and Ti–O"}, {"frequency_cm-1": 615, "symmetry": "A1 (∥ c)", "relative_intensity": 0, "raman_active": true, "kinetic_energy": "O 92%", "motion": "stretches Ta–O"}, {"frequency_cm-1": 622, "symmetry": "B2 (∥ b)", "relative_intensity": 27, "raman_active": true, "kinetic_energy": "O 97%", "motion": "stretches Ta–O and Ti–O"}, {"frequency_cm-1": 657, "symmetry": "A1 (∥ c)", "relative_intensity": 0, "raman_active": true, "kinetic_energy": "O 99%", "motion": "stretches Ta–O and Ti–O"}, {"frequency_cm-1": 659, "symmetry": "A2", "relative_intensity": null, "raman_active": true, "kinetic_energy": "O 97%", "motion": "stretches Ta–O"}, {"frequency_cm-1": 694, "symmetry": "B2 (∥ b)", "relative_intensity": 2, "raman_active": true, "kinetic_energy": "O 89%", "motion": "stretches Ta–O"}, {"frequency_cm-1": 785, "symmetry": "B1 (∥ a)", "relative_intensity": 10, "raman_active": true, "kinetic_energy": "O 98%", "motion": "stretches Ta–O and Ti–O"}, {"frequency_cm-1": 791, "symmetry": "A2", "relative_intensity": null, "raman_active": true, "kinetic_energy": "O 98%", "motion": "stretches Ta–O and Ti–O"}, {"frequency_cm-1": 817, "symmetry": "B1 (∥ a)", "relative_intensity": 5, "raman_active": true, "kinetic_energy": "O 99%", "motion": "stretches Ta–O"}, {"frequency_cm-1": 840, "symmetry": "A1 (∥ c)", "relative_intensity": 0, "raman_active": true, "kinetic_energy": "O 99%", "motion": "stretches Ta–O and Ti–O"}, {"frequency_cm-1": 851, "symmetry": "B2 (∥ b)", "relative_intensity": 0, "raman_active": true, "kinetic_energy": "O 98%", "motion": "stretches Ta–O and Ti–O"}, {"frequency_cm-1": 853, "symmetry": "A2", "relative_intensity": null, "raman_active": true, "kinetic_energy": "O 91%", "motion": "stretches Ta–O and Ti–O"}]}, "ground_state": {"method": "r²SCAN", "program": "dft", "energy_above_hull_meV_per_atom": 0, "magnetic_order": "none"}, "notes_on_the_results": {"notes": ["The second strongest line, at 93 cm⁻¹, is 84% as strong as the strongest, so a small error could make them change places.", "The Born charges, as means over directions and each element's atoms, are 4.42 for La, 5.96 for Ti, 7.05 for Ta and −2.91 for O. A line's dipole needn't follow from the mean Born charges, since their principal values run from 3.69 to 5.29 for La, from 4.85 to 6.97 for Ti and from −5.79 to −1.21 for O."]}, "run_times": {"this_property": ["r²SCAN DFPT Γ-point phonons, permittivity and Born charges with their ground state (36 atoms, 24 k-points, further k-points of its own for the field's response): 4.5 min on 16 vCPUs (Intel Xeon).", "r²SCAN DFPT Γ-point phonons with their ground state (36 atoms, 90 k-points): 14 min on 16 vCPUs (Intel Xeon).", "Together these used 4.8 vCPU-hours."]}}